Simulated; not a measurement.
{"material": "amorphous Zr₅₄La₂₅Si₂₁ oxide", "family": "amorphous high-κ oxides", "design": {"base": "Zr", "second": "La", "second_percent": 25, "third": "Si", "third_percent": 21, "fourth": null, "fourth_percent": 0, "nitrogen": 0}, "nominal_atomic_percent": {"La": 8.7, "O": 65.22, "Si": 7.3, "Zr": 18.78}, "method": "One cell of this glass, which learned potentials quenched from the melt and DFT then relaxed. One cell's values scatter about the glass's. Springs kept the hot anions from pairing. So fast a quench leaves more disorder than a real glass has, and the composition may really crystallise or unmix. VASP then calculated the cells in r²SCAN+rVV10 at one k-point, without spin. A cell counts as relaxed if no force is over 0.15 eV/Å. A learned potential proposes how the ions follow a strain or a field, and directions in which it slides are pinned. That can leave one cell's modulus a fifth too high. The moduli are Voigt's averages, an upper bound. Neighbours are counted within 1.32 times the cation's usual distance to its three nearest anions, and their means are over the cations. The mean bond length averages each kind of bond's median. The formation energy is from the elements' crystals and molecules, whose runs had their own cutoff and k-meshes, with no correction. The electrons' responses are plain r²SCAN's. The spectrum is of independent electrons on a finer mesh, with the empty bands raised by HSE06's shift. Tauc's line is fitted where α is 30,000 to 200,000 per cm, and no gap is given where it ends well below the cells' lowest transitions. The index is at 633 nm, from ε∞ in a finite field, with that spectrum's dispersion.", "check_against_measurements": {"summary": "Against measurements on dense films and bulk glasses of oxides and oxynitrides, this method's mean error, and its root-mean-square error in a change, were: density 1% low and 5% (45 cases); Young's modulus 18% low and 21% (29 cases); index 1% high and 3% (34 cases); dielectric constant κ 3% low and 37% (76 cases); Tauc gap 13% low and 23% (31 cases, and 1 with no value). Over amorphous materials of all sorts, they were 1% high and 2% for 50 bond lengths, and 1% high and 13% for 53 coordination numbers. No formation energy or thermal conductivity was compared.", "properties": {"density": {"bar": "met", "least_change_taken_as_resolved": "12%"}, "Young's modulus": {"bar": "missed, with an error in a change of 21% (23% among films), against a bar of 11% and 64% for predicting no change", "least_change_taken_as_resolved": "26%"}, "refractive index": {"bar": "missed, with an error in a change of 4.1% among films, against a bar of 3.5% and 19% for predicting no change", "least_change_taken_as_resolved": "7%"}, "dielectric constant κ": {"bar": "missed, with an error in a change of 37% (45% among films), against a bar of 15% and 90% for predicting no change", "least_change_taken_as_resolved": "57%"}, "Tauc gap": {"bar": "missed, with an error in a change of 23%, against a bar of 9% and 39% for predicting no change", "least_change_taken_as_resolved": "26%"}, "mean bond length": {"bar": "missed, with an error in a change of 2.7% among films, against a bar of 2% and 22% for predicting no change", "least_change_taken_as_resolved": "4%"}, "mean coordination number": {"bar": "missed, with an error in a change of 13% (15% among films), against a bar of 10% and 69% for predicting no change", "least_change_taken_as_resolved": "17%"}}}, "known_limit": "In the comparison with measurements, five of nine films with much La or Zr had a calculated κ of 1.6 to 1.8 times the measured one, though two of LaLuO₃ had a third too little. So a rise in κ that comes from adding either may not be real.", "atoms_in_the_cell": {"La": 8, "O": 66, "Si": 8, "Zr": 19}, "density_g_per_cm3": 5.141, "youngs_modulus_gpa": 93.143, "mean_coordination": 6.371, "mean_bond_length_angstrom": 2.206, "formation_energy_ev_per_atom": -3.531, "static_dielectric_constant": 19.343, "refractive_index": 2.029, "tauc_gap_ev": 5.235, "bulk_modulus_gpa": 90.436, "shear_modulus_gpa": 35.06, "electronic_dielectric_constant": 3.996, "hse06_gap_between_levels_at_gamma_ev": 5.048, "failures": [], "structure_from_the_learned_potential": {"cubic_cell_side_angstrom": 11.043, "positions_angstrom": {"La": [[10.825, 8.99, 6.524], [3.955, 6.737, 3.065], [5.819, 2.443, 7.639], [7.937, 10.182, 0.614], [9.704, 1.511, 8.254], [10.989, 6.796, 2.075], [7.222, 5.816, 2.34], [2.64, 0.03, 8.577]], "O": [[10.416, 8.903, 2.379], [2.619, 9.134, 7.217], [8.063, 3.196, 7.875], [7.993, 9.225, 5.968], [7.947, 1.607, 3.788], [1.106, 2.507, 1.507], [2.155, 4.86, 1.817], [10.555, 2.07, 4.753], [5.035, 10.659, 7.589], [5.121, 2.264, 4.676], [1.916, 7.854, 2.849], [7.177, 4.917, 10.931], [10.162, 0.407, 1.929], [2.665, 4.237, 10.235], [5.951, 8.194, 6.995], [7.144, 5.791, 6.904], [8.995, 6.611, 3.914], [7.662, 0.666, 6.771], [11.006, 4.345, 3.098], [3.546, 8.804, 9.672], [5.292, 4.363, 8.726], [4.587, 6.332, 0.727], [0.466, 6.625, 4.846], [0.822, 7.074, 7.491], [6.179, 7.103, 4.077], [8.685, 3.647, 1.858], [1.194, 9.582, 4.847], [3.175, 2.311, 7.577], [2.944, 5.131, 4.47], [3.945, 7.082, 5.931], [9.083, 5.663, 9.319], [8.131, 10.03, 2.952], [7.057, 0.69, 9.479], [6.865, 1.417, 1.033], [0.173, 4.749, 0.135], [4.617, 0.851, 2.724], [5.663, 10.703, 4.884], [0.611, 9.251, 9.055], [9.981, 10.619, 4.535], [9.446, 8.372, 10.418], [3.124, 6.173, 8.179], [5.146, 10.853, 11.02], [9.038, 6.248, 0.907], [10.018, 10.874, 10.36], [6.906, 7.922, 0.88], [5.465, 3.99, 1.752], [3.672, 9.07, 4.183], [5.142, 2.416, 10.235], [4.077, 8.893, 1.471], [2.039, 2.713, 3.86], [2.078, 0.119, 0.015], [9.407, 6.886, 6.412], [1.822, 4.256, 6.608], [9.238, 9.854, 8.202], [6.913, 8.953, 9.635], [3.161, 0.665, 5.204], [4.787, 4.369, 6.317], [1.026, 1.714, 9.307], [7.27, 4.041, 3.917], [0.615, 0.398, 6.77], [9.794, 2.379, 10.547], [5.81, 6.651, 9.547], [1.746, 6.694, 10.893], [9.686, 4.582, 5.466], [2.022, 10.649, 2.78], [10.74, 3.719, 8.079]], "Si": [[1.744, 5.098, 0.207], [6.03, 1.17, 10.687], [4.543, 0.746, 4.362], [10.01, 6.128, 5.084], [10.132, 9.505, 9.528], [9.785, 10.237, 2.952], [1.343, 3.606, 2.672], [2.151, 9.251, 3.608]], "Zr": [[2.038, 7.63, 9.064], [7.87, 6.995, 10.289], [9.265, 3.275, 3.818], [5.063, 8.17, 10.852], [3.313, 3.384, 5.448], [1.722, 3.415, 8.511], [9.069, 4.819, 7.526], [0.271, 1.179, 0.334], [2.125, 6.182, 6.168], [7.39, 7.327, 5.599], [6.946, 9.993, 7.894], [6.33, 2.577, 2.805], [9.253, 4.227, 0.024], [5.151, 6.008, 7.544], [3.519, 10.747, 1.327], [0.939, 0.734, 4.856], [7.768, 10.978, 4.873], [5.211, 4.643, 10.709], [4.265, 9.155, 6.151]]}}, "structure_relaxed_by_dft": {"cubic_cell_side_angstrom": 11.004, "positions_angstrom": {"La": [[10.798, 8.971, 6.527], [3.905, 6.727, 3.053], [5.828, 2.396, 7.591], [7.914, 10.063, 0.621], [9.709, 1.514, 8.198], [10.916, 6.86, 1.996], [7.162, 5.789, 2.33], [2.635, 0.055, 8.529]], "O": [[10.319, 9.019, 2.178], [2.582, 9.084, 7.186], [8.061, 3.186, 7.816], [7.999, 9.196, 5.975], [7.921, 1.599, 3.812], [1.298, 2.52, 1.435], [2.116, 4.907, 1.847], [10.435, 2.078, 4.933], [5.01, 10.629, 7.564], [5.151, 2.257, 4.692], [1.865, 7.875, 2.823], [7.113, 4.885, 10.882], [10.25, 0.628, 2.084], [2.728, 4.24, 10.264], [5.93, 8.171, 6.974], [7.117, 5.787, 6.892], [8.957, 6.654, 3.868], [7.644, 0.674, 6.767], [10.906, 4.254, 2.995], [3.534, 8.745, 9.609], [5.29, 4.313, 8.708], [4.57, 6.315, 0.762], [0.475, 6.616, 4.775], [0.799, 7.025, 7.434], [6.132, 7.102, 4.057], [8.489, 3.531, 1.839], [1.182, 9.592, 4.827], [3.183, 2.319, 7.542], [2.931, 5.072, 4.431], [3.913, 7.042, 5.939], [9.041, 5.6, 9.3], [8.118, 10.093, 2.929], [7.037, 0.655, 9.417], [6.871, 1.36, 1.003], [0.171, 4.683, 0.1], [4.644, 0.861, 2.71], [5.644, 10.644, 4.882], [0.615, 9.192, 9.034], [9.959, 10.579, 4.536], [9.407, 8.272, 10.362], [3.045, 6.029, 8.15], [5.188, 10.713, 10.981], [8.992, 6.169, 0.91], [10.036, 10.77, 10.466], [6.884, 7.873, 0.883], [5.413, 3.956, 1.746], [3.654, 9.045, 4.175], [5.079, 2.331, 10.216], [4.018, 8.871, 1.465], [1.953, 2.689, 3.879], [2.101, 0.116, 10.971], [9.375, 6.883, 6.378], [1.788, 4.196, 6.541], [9.225, 9.873, 8.227], [6.892, 8.869, 9.588], [3.156, 0.707, 5.175], [4.758, 4.353, 6.295], [1.055, 1.772, 9.289], [7.273, 4.039, 3.937], [0.642, 0.403, 6.794], [9.771, 2.343, 10.51], [5.728, 6.615, 9.521], [1.709, 6.676, 10.845], [9.659, 4.604, 5.41], [2.036, 10.654, 2.755], [10.741, 3.746, 8.035]], "Si": [[1.727, 5.08, 0.222], [6.017, 1.107, 10.635], [4.557, 0.754, 4.349], [9.972, 6.15, 5.031], [10.112, 9.454, 9.545], [9.776, 10.319, 2.924], [1.346, 3.593, 2.647], [2.141, 9.258, 3.591]], "Zr": [[2.024, 7.581, 9.004], [7.8, 6.915, 10.233], [9.228, 3.243, 3.826], [5.027, 8.161, 10.82], [3.316, 3.318, 5.429], [1.765, 3.466, 8.485], [9.074, 4.809, 7.485], [0.327, 1.209, 0.333], [2.1, 6.115, 6.108], [7.356, 7.31, 5.574], [6.931, 9.951, 7.881], [6.38, 2.562, 2.73], [9.176, 4.173, 0.045], [5.122, 5.962, 7.528], [3.518, 10.742, 1.31], [0.899, 0.776, 4.864], [7.743, 10.943, 4.884], [5.116, 4.593, 10.689], [4.246, 9.117, 6.138]]}}, "run_times": ["melt and quench on the learned potential PET-MAD-S 1.6 (with VASP's single points, to correct its pressure), 6 runs (98 to 103 atoms): 3,478 to 8,975 s each on 4 vCPUs (AMD EPYC, Intel Xeon).", "r²SCAN+rVV10 relaxation in VASP, 6 runs (98 to 103 atoms): 668 to 2,312 s each on 16 vCPUs (AMD EPYC).", "r²SCAN response to a field in VASP, 4 runs (98 to 103 atoms): 1,569 to 3,627 s each on 16 vCPUs (AMD EPYC, Intel Xeon).", "r²SCAN+rVV10 force constants in VASP, 4 runs (98 to 103 atoms): 704 to 989 s each on 16 vCPUs (AMD EPYC, Intel Xeon).", "r²SCAN+rVV10 elastic constants in VASP, 6 runs (98 to 103 atoms): 948 to 2,151 s each on 16 vCPUs (AMD EPYC, Intel Xeon).", "HSE06 levels in VASP, 4 runs (98 to 103 atoms): 318 to 690 s each on 16 vCPUs (AMD EPYC, Intel Xeon).", "r²SCAN optical spectrum in VASP, 4 runs (98 to 103 atoms): 918 to 1,466 s each on 16 vCPUs (AMD EPYC, Intel Xeon)."]}